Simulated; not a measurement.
{"formula": "V2IrAl", "space_group": "F-43m", "property": "Bader charges", "method": {"name": "r²SCAN, with Bader's analysis of the density", "program": "our DFT code", "known_error": "In our tests on over 100 crystals, our DFT code's and VASP's mean charges of an element differed by 0.01 e in the median, and by about 0.3 e at most, in perchlorates, where our DFT code's match a calculation with all the electrons."}, "notes": ["Sites are numbered by element in the order of the structure's list, and are given only where an element's atoms differ by 0.05 e or more.", "A Bader charge is not an oxidation state: in a salt it's usually smaller, and in an alloy it also counts how the atoms share the space.", "Our own script averages the atoms' charges, and gives any maximum of the density on a bond between two like atoms of a non-metal or metalloid to those atoms.", "Electrons between the atoms, as in an electride, count as an atom's unless the density has a maximum there.", "The values leave out spin–orbit coupling.", "The remaining notes are on the crystal's structure and ground state.", "r²SCAN can give a metal moments that are too large, or that the real one lacks, and can choose the wrong order.", "r²SCAN's large moments on V made several metals' volumes over 5% too large in our tests."], "structure": {"cell": {"a": 6.044}, "sites": [["V", "4a", 0, 0, 0], ["V", "4c", 0.25, 0.25, 0.25], ["Ir", "4b", 0.5, 0.5, 0.5], ["Al", "4d", 0.75, 0.75, 0.75]], "relaxed_in": "r²SCAN", "starting_structure": "a calculated one from the Open Quantum Materials Database"}, "values": {"mean_charges_e": {"V": 0.77, "Ir": -3.3, "Al": 1.76}, "charges_of_unlike_sites_e": {"V1": 0.58, "V2": 0.96}, "mean_basin_volumes_Å3": {"V": 10.9, "Ir": 27.2, "Al": 6.3}}, "ground_state": {"method": "r²SCAN", "program": "our DFT code", "energy_above_hull_meV_per_atom": 22, "magnetic_order": "ferrimagnetic"}, "run_times": {"this_property": ["Our DFT code, r²SCAN single point with Bader charges (4 atoms, 16×16×16 k-mesh, spin-polarised): 75 s on 4 vCPUs (Intel Xeon)."]}}